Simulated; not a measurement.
{"formula": "Zr5CoSb3", "space_group": "P6_3/mcm", "property": "surface energy and work function", "of": {"face": "(0 0 0 1)", "termination": "half a plane of Zr2Co, with Zr3Sb3 at 1.44 Å beneath it as cut"}, "method": {"name": "r²SCAN on a slab", "program": "dft", "known_error": "In our r²SCAN tests on four faces of Fe and Ni, work functions were 0.25 to 1.0 eV too low, and Fe's mean surface energy matched measurement; other magnets' are untested."}, "notes": ["The slab was started in the crystal's magnetic order, and no other was tried at the face.", "The surface stress is rough: in our test on one face of a metal, it went from 0.8 to 1.9 N/m with the mesh and the thickness.", "The moments are sizes, for each element's outermost atoms, however deep those lie. Each is within a sphere whose radius is about 0.4 of its atom's shortest bond, so a change in that bond at the face changes the value by that alone.", "The cut leaves half of one plane on each side, and a face that ends in a whole plane can have very different values.", "The cut breaks 21.7 Zr–Zr (2.89 to 3.62 Å), 18.6 Zr–Sb (3.03 to 3.12 Å), 4.6 Zr–Co (2.62 Å) and 1.5 Co–Co (2.89 Å) bonds per nm², for the two new faces together.", "The slab is bare and stoichiometric. A learned potential (PET-OMat) chose its cut and starting positions, from which r²SCAN relaxed it. A reconstruction may have been missed, and no other thickness was tried.", "The values leave out spin–orbit coupling.", "The remaining notes are on the crystal's structure and ground state.", "r²SCAN puts the magnetic metals Cr, Fe and Co too low in energy beside many of their compounds, so one that has been made can seem unstable, most of all where that element is among its competing phases.", "r²SCAN can give a metal moments that are too large, or that the real one lacks, and can choose the wrong order."], "values": {"surface_energy_J_per_m2": 1.34, "work_function_eV": 3.34, "tensile_surface_stress_averaged_over_directions_N_per_m": 1.9, "outer_atoms_move_out_from_slab_middle_A": {"Zr": -0.13, "Co": -0.38}, "moment_within_spheres_of_topmost_atoms_μB": {"Co": 1.23}, "their_moment_within_spheres_in_the_crystal_μB": {"Co": 1.37}}, "structure": {"cell": {"a": 8.632, "c": 5.774}, "sites": [["Zr", "4d", "1/3", "2/3", 0], ["Zr", "6g", 0.2537, 0, 0.25], ["Co", "2b", 0, 0, 0], ["Sb", "6g", 0.6097, 0, 0.25]], "relaxed_in": "r²SCAN", "starting_structure": "a calculated one from the Materials Project", "slab": {"atoms": 72, "thickness_A": 11.5, "surface_cell": {"a": 8.63, "b": 14.95, "gamma": 90.0}}}, "ground_state": {"method": "r²SCAN", "program": "dft", "energy_above_hull_meV_per_atom": 17, "magnetic_order": "antiferromagnetic"}, "notes_on_the_results": {"notes": ["Another cut of this face gives 1.35 J/m², as the mean of its two sides."]}, "run_times": {"this_property": ["The learned potential PET-OMat, first guess at the structure, which DFT may not use (18 atoms): 14 s on 4 vCPUs (AMD EPYC).", "The learned potential PET-OMat, screening and relaxations of candidate slabs, 3 runs (at most 96 atoms): from 34 s (1 face) to 1.9 min (11 faces) on 16 vCPUs (Intel Xeon), summing to 3.2 min.", "r²SCAN relaxation in a fixed cell, 4 runs (spin-polarised, cell with vacuum): from 1.9 min (36 atoms, 25 k-points, 7 steps) to 17 min (54 atoms, 20 k-points, 11 steps) on 16 vCPUs, summing to 29 min.", "r²SCAN single point, 8 runs (spin-polarised): from 80 s (36 atoms, 49 k-points, cell with vacuum) to 16 min (54 atoms, 42 k-points, cell with vacuum) on 16 vCPUs, summing to 36 min.", "r²SCAN relaxation in a fixed cell, with its SCF unconverged, 2 runs (54 atoms, 20 k-points, spin-polarised, cell with vacuum, 3 steps): 2.0 to 8.5 h each on 16 vCPUs.", "r²SCAN relaxation in a fixed cell, out of memory (54 atoms, 20 k-points, spin-polarised, cell with vacuum): 4 s on 32 vCPUs (Intel Xeon).", "Together these used 186 vCPU-hours.", "These runs were for 5 cuts of its faces together."]}}